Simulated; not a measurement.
{"formula": "PbZrCl6", "space_group": "C2/m", "property": "band gap", "method": {"name": "HSE06, without phonons or spin–orbit coupling, but for the values that name the coupling", "program": "dft", "known_error": "In our tests on ten halides of Tl or Pb, HSE06 without spin–orbit coupling missed the measured gap by 0.3 eV on average, either way."}, "notes": ["The change that spin–orbit coupling makes to the gap is from HSE06 made self-consistent with it.", "In our tests on five halides of Tl or Pb, HSE06's gap with the coupling was 0.4 to 1.0 eV narrower than the measured one.", "Coordinates of k are in the reciprocal axes of the conventional cell."], "values": {"band_gap_eV": 4.06, "gap_type": "indirect, but nearly direct", "valence_top_at": "zone-boundary point k = (0.5, 0.5, 0)", "conduction_bottom_at": "zone-boundary point k = (0, 1, 0.5)", "least_direct_gap_eV": 4.09, "least_direct_gap_at": "zone-boundary point k = (0.5, 0.5, 0)", "band_gap_with_spin_orbit_eV": 3.77, "gap_type_with_spin_orbit": "direct, or nearly so", "least_direct_gap_with_spin_orbit_eV": 3.77}, "structure": {"cell": {"a": 6.787, "b": 10.642, "c": 6.548, "beta": 105.49}, "sites": [["Pb", "2a", 0, 0, 0], ["Zr", "2d", 0, 0.5, 0.5], ["Cl", "4i", 0.2423, 0, 0.7021], ["Cl", "8j", 0.1977, 0.3358, 0.7375]], "relaxed_in": "r²SCAN+rVV10", "starting_structure": "a calculated one from the Alexandria database"}, "ground_state": {"method": "r²SCAN+rVV10", "program": "dft", "energy_above_hull_meV_per_atom": 30, "band_gap_eV": 3.36, "band_gap_with_spin_orbit_eV": 3.14, "magnetic_order": "none"}, "run_times": {"this_property": ["HSE06 single point with band energies, 2 runs (8 atoms): 6 s (18 k-points, bands at 2 k-points) and 13 s (3×3×3 k-mesh, bands at 8 k-points) on 16 vCPUs (Intel Xeon).", "HSE06+SOC single point with band energies (8 atoms, 18 k-points, bands at 2 k-points): 67 s on 16 vCPUs (Intel Xeon).", "Together these used 23 vCPU-minutes."]}}